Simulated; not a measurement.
{"formula": "InTeSe", "space_group": "P2_1/c", "property": "one free layer's structure and bands, and the energy to peel it off the crystal", "method": {"name": "r²SCAN+rVV10, with HSE06 for the gap that is marked so", "program": "dft", "known_error": "In our tests its exfoliation energies lay within the wide scatter of measurements for three crystals and 35% under the one measurement for a fourth, the gaps of 11 monolayers were on average a fifth narrower than tunnelling spectra give on a substrate (which itself narrows them), and the ionisation energies of three dichalcogenides were within 0.15 eV of the usual values on a substrate, so that with the narrow gaps their affinities came out 0.4 to 0.6 eV too large, while wide-gap BN's ionisation energy was 1.5 eV too small. Those tests were all without HSE06."}, "notes": ["X lies along the layer's a, and Y along its b.", "Here k is in the reciprocal vectors of the layer's cell.", "The layer's other figures leave out spin–orbit coupling.", "The shortest contact between the crystal's layers is Te–Te.", "The layer was relaxed with about 14 Å of vacuum between its images, keeping its symmetry, and wasn't tested for distortions or unstable vibrations. Its cell is converged to about 0.3% by its stress, with any steps made between relaxations in fixed cells.", "The space group and the ground state are the bulk crystal's, as are the sizes of the errors in the later notes, though their warnings about the method hold for the layer too.", "The remaining notes are on the crystal's structure and ground state.", "Without spin–orbit coupling, a narrow gap in r²SCAN+rVV10 of a compound of Sb, Te, Hg or Tl can be too wide as well as too narrow."], "caution": "Some of these results are doubtful; see the notes after them.", "structure": {"free_layer": {"layer_group_in_its_standard_setting": "p2_1/b11", "cell": {"a": 6.197, "b": 7.486, "gamma": 90.0}, "columns": ["element", "x", "y", "height_Å"], "atoms": [["In", 0.1608, 0.694, -1.48], ["In", 0.3392, 0.194, -1.48], ["In", 0.6608, 0.806, 1.48], ["In", 0.8392, 0.306, 1.48], ["Te", 0.0384, 0.3923, -2.871], ["Te", 0.4616, 0.8923, -2.871], ["Te", 0.5384, 0.1077, 2.871], ["Te", 0.9616, 0.6077, 2.871], ["Se", 0.6445, 0.4307, -0.769], ["Se", 0.8555, 0.9307, -0.769], ["Se", 0.1445, 0.0693, 0.769], ["Se", 0.3555, 0.5693, 0.769]], "relaxed_in": "r²SCAN+rVV10"}, "bulk_crystal": {"cell": {"a": 8.142, "b": 6.38, "c": 7.414, "beta": 107.22}, "sites": [["In", "4e", 0.1875, 0.159, 0.3659], ["Te", "4e", 0.357, 0.0284, 0.7305], ["Se", "4e", 0.0991, 0.6417, 0.6013]], "relaxed_in": "r²SCAN+rVV10", "starting_structure": "a calculated one from the Alexandria database"}}, "values": {"exfoliation_energy_meV_per_Å2": 19.9, "exfoliation_energy_meV_per_atom": 78, "layer_band_gap_eV": 1.66, "layer_gap_is_direct": null, "layer_least_direct_gap_eV": 1.68, "layer_least_direct_gap_at": "a point near k = (0.03, 0.39)", "layer_band_gap_hse06_eV": 2.06, "layer_band_gap_with_spin_orbit_eV": 1.65, "layer_ionisation_energy_eV": 5.52, "layer_electron_affinity_eV": 3.86, "layer_magnetic_order": "none", "layer_thickness_between_outermost_nuclei_Å": 5.74, "layer_strain_when_freed_percent": {"least": -2.9, "greatest": 1.0}, "layer_spacing_in_the_crystal_Å": 7.78, "shortest_contact_between_layers_Å": 3.91}, "ground_state": {"method": "r²SCAN+rVV10", "program": "dft", "energy_above_hull_meV_per_atom": 105, "magnetic_order": "none"}, "notes_on_the_results": {"notes": ["The layer's gap comes out indirect, with its valence top at a point 0.6 of the way from Γ to Y and its conduction bottom at a point near k = (0.02, 0.43), but by under 0.1 eV, too little for the method to settle.", "In HSE06, by the DFT code, at the same positions and without spin–orbit coupling, the layer's gap is 2.06 eV, direct or nearly so. The crystal's gap in HSE06 is 1.35 eV.", "In the DFT code's r²SCAN+rVV10, the layer's gap is 1.65 eV with spin–orbit coupling and 1.66 eV without."]}, "run_times": {"this_property": ["r²SCAN+rVV10 single point, 8 runs (12 atoms): from 12 s to 46 s (both of those: 48 k-points) on 4 vCPUs, summing to 3.1 min.", "r²SCAN+rVV10 single point (12 atoms, 12 k-points, cell with vacuum): 3 s on one H100 GPU.", "r²SCAN+rVV10 relaxation in a fixed cell, 4 runs (12 atoms, 12 k-points, cell with vacuum): from 21 s (6 steps) to 49 s (4 steps) on 4 vCPUs, summing to 2.1 min.", "r²SCAN+rVV10 relaxation in a fixed cell (12 atoms, 12 k-points, cell with vacuum, 4 steps): 7 s on 16 vCPUs (AMD EPYC).", "r²SCAN+rVV10 single point with band energies, 8 runs (12 atoms, 12 k-points, cell with vacuum): from 12 s (bands at 43 k-points) to 21 s (bands at 39 k-points) on 16 vCPUs (AMD EPYC), summing to 2.1 min.", "HSE06 single point with band energies (12 atoms, 12 k-points, bands at 8 k-points, cell with vacuum): 65 s on 32 vCPUs (AMD EPYC).", "HSE06 single point with band energies (12 atoms, 48 k-points, bands at 8 k-points): 64 s on 16 vCPUs (AMD EPYC).", "r²SCAN+rVV10+SOC single point with band energies (12 atoms, 8 k-points, bands at 15 k-points, cell with vacuum): 58 s on 16 vCPUs (AMD EPYC).", "Together these used 2.1 vCPU-hours and 3 s of an H100."]}}